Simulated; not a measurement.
{"formula": "Zr2ON2", "space_group": "P1", "property": "point defect", "of": {"defect": "Co on Zr's site", "site": ["Zr", "1a", 0.529, 0.2729, 0.3287]}, "method": {"name": "r²SCAN supercell at one k-point, searched from several starting structures in PBEsol, corrected for its size, and set against HSE06's band edges", "program": "VASP 6.6.1, with our DFT code for the band edges and the permittivity, and pydefect 0.10.1 for the correction", "known_error": "Twenty-nine levels of Ti to Cu, nearly all in tetrahedral semiconductors, were 0.2 eV from measured ones on average, but both in gaps of over 3.5 eV were 0.8 too high; formation energies were 0.5 eV off for Schottky and Frenkel pairs, nearly all in halides, and a like calculation of neutral oxygen vacancies was 0.8 eV off."}, "notes": ["Charges from +3 to −3 were calculated, in a supercell of 80 atoms whose images lie 10.1 Å apart. There, at one mean-value k-point, away from Γ, VASP relaxed 39 defect structures with PBEsol, and then, with r²SCAN, the best at each charge that the defect held. A relaxation stops, often at its first step in the second functional, once it is predicted to gain under 4 meV more in the first or 8 meV in the second, and that gain is counted. One that runs out of steps may have up to 50 meV left. The size correction (after Kumagai and Oba) uses a static permittivity of 26 to 30 by axis. Of three sites it is on the one that is lowest at a charge of −1, by 0.45 and 0.56 eV in PBEsol. Its other charges were started only there, and on another site its levels may differ. Of the 16 sites that Zr has, only three were calculated.", "N₂ and O₂ are taken as no richer than at 1000 K and 1 bar, and all else is at 0 K.", "The remaining notes are on the crystal's structure and ground state.", "The gap in r²SCAN is typically 20 to 30% too narrow, by our tests."], "caution": "Some of these results are doubtful; see the notes after them.", "structure": {"cell": {"a": 8.784, "b": 8.788, "c": 8.79, "alpha": 109.63, "beta": 109.41, "gamma": 109.35}, "sites": [["Zr", "1a", 0, 0, 0], ["Zr", "1a", 0.0012, 0.4944, 0.5106], ["Zr", "1a", 0.0302, 0.2719, 0.8198], ["Zr", "1a", 0.21, 0.2385, 0.5383], ["Zr", "1a", 0.2387, 0.0142, 0.7858], ["Zr", "1a", 0.2442, 0.5279, 0.2992], ["Zr", "1a", 0.2882, 0.8159, 0.0389], ["Zr", "1a", 0.4627, 0.7696, 0.749], ["Zr", "1a", 0.4892, 0.0564, 0.5672], ["Zr", "1a", 0.5119, 0.5708, 0.0764], ["Zr", "1a", 0.529, 0.2729, 0.3287], ["Zr", "1a", 0.7157, 0.7443, 0.5426], ["Zr", "1a", 0.7391, 0.5291, 0.7797], ["Zr", "1a", 0.7413, 0.0186, 0.2923], ["Zr", "1a", 0.7876, 0.3154, 0.0439], ["Zr", "1a", 0.9616, 0.7697, 0.2564], ["O", "1a", 0.0242, 0.7512, 0.0315], ["O", "1a", 0.2342, 0.5567, 0.0456], ["O", "1a", 0.2908, 0.3005, 0.824], ["O", "1a", 0.4725, 0.4809, 0.2714], ["O", "1a", 0.5227, 0.0641, 0.8366], ["O", "1a", 0.7342, 0.2477, 0.2363], ["O", "1a", 0.7813, 0.2852, 0.7797], ["O", "1a", 0.9894, 0.0372, 0.2551], ["N", "1a", 0.0071, 0.2542, 0.0601], ["N", "1a", 0.0186, 0.5684, 0.2999], ["N", "1a", 0.2052, 0.7559, 0.7557], ["N", "1a", 0.2159, 0.9833, 0.5178], ["N", "1a", 0.2618, 0.49, 0.5256], ["N", "1a", 0.2816, 0.0721, 0.0606], ["N", "1a", 0.4769, 0.3012, 0.5524], ["N", "1a", 0.4851, 0.7976, 0.5154], ["N", "1a", 0.5129, 0.0191, 0.324], ["N", "1a", 0.5205, 0.7866, 0.0185], ["N", "1a", 0.7003, 0.5104, 0.012], ["N", "1a", 0.72, 0.7672, 0.8053], ["N", "1a", 0.7611, 0.7989, 0.3323], ["N", "1a", 0.7878, 0.5335, 0.556], ["N", "1a", 0.974, 0.2637, 0.5613], ["N", "1a", 0.9777, 0.9957, 0.742]], "relaxed_in": "r²SCAN", "starting_structure": "a calculated one from the Materials Project"}, "values": {"host_band_gap_eV": 2.65, "stable_charges": [2, 1, 0, -1, -2, -3], "transition_levels": [{"charges": "+2/+1", "above_valence_band_eV": 0.4, "below_conduction_band_eV": 2.25}, {"charges": "+1/0", "above_valence_band_eV": 0.8, "below_conduction_band_eV": 1.85}, {"charges": "0/-1", "above_valence_band_eV": 0.98, "below_conduction_band_eV": 1.67}, {"charges": "-1/-2", "above_valence_band_eV": 1.5, "below_conduction_band_eV": 1.15}, {"charges": "-2/-3", "above_valence_band_eV": 2.42, "below_conduction_band_eV": 0.23}], "formation_energy_with_fermi_level_at_valence_band_top_eV": {"+2": 3.49, "+1": 3.89, "0": 4.68, "-1": 5.67, "-2": 7.16, "-3": 9.58}, "formation_energy_with_fermi_level_in_mid_gap_eV": 4.34, "growth_for_these_energies": {"favours_the_defect": "most", "chemical_potentials_from_elements_at_0_K_eV": {"Co": 0.0, "Zr": -2.9}, "in_equilibrium_with": ["elemental Co", "N₂ gas at 1000 K and 1 bar", "solid Zr₃O₃N₂ from the Materials Project"]}, "unpaired_electrons": {"+2": 3, "+1": 2, "0": null, "-1": 4, "-2": 3, "-3": 2}, "capture_of_a_carrier": {"charge_before": -2, "captures": "hole", "zero_phonon_line_eV": 1.5, "relaxation_energy_eV": 0.71, "mean_phonon_energy_meV": 46, "huang_rhys_factor": 15.3, "classical_barrier_to_nonradiative_capture_eV": 0.22, "emission_peak_if_radiative_eV": 0.79, "emission_width_at_300_K_eV": 0.5}}, "ground_state": {"method": "r²SCAN", "program": "our DFT code", "energy_above_hull_meV_per_atom": 0, "magnetic_order": "none"}, "notes_on_the_results": {"notes": ["Aligned by the mean electrostatic potential, HSE06's valence-band top lies 0.48 eV below r²SCAN's, and its conduction-band bottom 0.22 eV above r²SCAN's, whose gap is 1.96 eV with the supercell's settings. Unless it is said below, a deep level stays put while those edges move, so its depth changes by that edge's shift.", "At a charge of −1, with four unpaired electrons and 76% of the atoms' spin on one Co, it has 4 N at 1.89 to 2.20 Å, where Zr had 4 N at 2.12 to 2.20 Å and 2 O at 2.21 to 2.25 Å (of which 2 O are now 2.41 to 2.89 Å away), and lies 0.3 Å off the site. At a charge of −2, with three unpaired electrons and 89% of the atoms' spin on one Co, it has 4 N at 2.08 to 2.31 Å and 1 O at 2.36 Å, where Zr had 4 N at 2.12 to 2.20 Å and 2 O at 2.21 to 2.25 Å (of which 1 O is now 2.75 Å away), and lies 0.3 Å off the site. At a charge of 0, with one unpaired electron and 87% of the atoms' spin on one Co, it has 4 N at 1.86 to 2.00 Å, where Zr had 4 N at 2.12 to 2.20 Å and 2 O at 2.21 to 2.25 Å (of which 2 O are now 2.45 to 2.81 Å away), and lies 0.3 Å off the site. At a charge of +1, with two unpaired electrons and 74% of the atoms' spin on one Co, it has 4 N at 1.74 to 2.03 Å and 1 O at 2.40 Å, where Zr had 4 N at 2.12 to 2.20 Å and 2 O at 2.21 to 2.25 Å (of which 1 O is now 2.86 Å away), and lies 0.3 Å off the site. At a charge of −3, with two unpaired electrons and 91% of the atoms' spin on one Co, it has 3 N at 1.91 to 2.05 Å, where Zr had 4 N at 2.12 to 2.20 Å and 2 O at 2.21 to 2.25 Å (of which 2 O are now 2.69 to 3.25 Å away and 1 N is now 3.02 Å away), and lies 0.9 Å off the site.", "At a charge of −2 the defect can capture a hole from the valence-band top, which frees 1.50 eV. The atoms then move, by 1.4 amu^½ Å in mass-weighted distance, and give 0.71 eV to phonons, so the emission peaks at 0.79 eV. Of that relaxation, 0.17 eV is the correction for the cell's size, mostly for the ions' polarisation beyond it. The motion and its forces are only those within the cell. By the forces that set off that motion, the phonons' mean energy is 46 meV, and so the Huang–Rhys factor is 15. That makes the band 0.43 eV wide at half its height in the cold, and 0.50 eV at 300 K. The two states' parabolas cross 0.22 eV up, which is the classical barrier to capture without light. Any error in HSE06's gap passes into these energies. Stiff modes rule the phonons' mean energy, so the Huang–Rhys factor is a lower bound. This isn't the light of a transition within Co's own d or f shells, which wasn't calculated. In our tests in GaN, this method's emission peaks were 0.15 to 0.9 eV too low.", "Where Co has a partly filled d or f shell, its levels are less sure, since r²SCAN misplaces such a shell. The spin isn't settled, since with three unpaired electrons the charge of 0 lies only about 0.05 eV higher than with one. That near the conduction-band bottom, and at so high a charge, (−2/−3) may not lie in the gap at all, given the error of the correction for the cell's size.", "The level (+2/+1) lies inside r²SCAN's own valence band, and would leave the gap if it moved with that edge to HSE06's. The charge 0 is stable by only 0.09 eV, which is within this method's error, so it may not be stable at all. Its structure at a charge of +2 isn't described here, and may differ by bonds that are broken or made. Only the nearest neighbours are listed, so longer bonds may be left out. HSE06 often makes so wide a gap too narrow, by a few tenths of an eV or, in the widest, by over 2 eV, so levels may lie further from one edge or both than is given, and one just inside the true gap may be missed. The edges' error also passes into the formation energies of charged states, and of those with a shallow or localised carrier.", "Another form of this crystal is 2 meV per atom lower, so this one may be unstable to a distortion that this supercell can't hold."]}, "run_times": {"this_property": ["Our DFT code, r²SCAN single point (40 atoms, 3×3×3 k-mesh): 23 s on 16 vCPUs (Intel Xeon).", "Our DFT code, HSE06 single point with band energies (40 atoms, 3×3×3 k-mesh, bands at 2 k-points): 7.7 min on 32 vCPUs (Intel Xeon).", "Our DFT code, r²SCAN single point with band energies (40 atoms, 48 k-points, bands at 4 k-points): 19 s on 16 vCPUs (Intel Xeon).", "Our DFT code, r²SCAN DFPT Γ-point phonons, permittivity and Born charges with their ground state (40 atoms, 3×3×3 k-mesh, further k-points of its own for the field's response): 8.4 min on 16 vCPUs (Intel Xeon).", "pydefect, finite-size charge corrections, 45 runs: 2 to 3 s each on 4 vCPUs, summing to 1.8 min.", "Its runs, timed or not, include those on the perfect crystal, and any on an element, but not those behind its hull of competing phases."]}}